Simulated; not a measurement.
{"formula": "C10H16MnO9S", "space_group": "P2_1", "property": "electric field gradients and quadrupole couplings", "method": {"name": "r²SCAN+rVV10", "program": "dft", "known_error": "In our tests on 74 crystals, none a known magnet or with a U, 83 quadrupole couplings lay typically 10% from the measured ones, but small ones can be far off, and in four salts with nearly degenerate d orbitals Fe's Mössbauer splittings were mostly 1.6 to 3 times too large."}, "notes": ["The gradients are for atoms at rest. Vzz is the tensor's principal value of largest size. A coupling is the size of eQVzz/h, for the isotope's tabulated quadrupole moment Q (Stone, IAEA, INDC(NDS)-0833, 2021). A site's number counts its element's sites in the structure's order.", "The gradients are those of the magnetic state, whose order, uneven filling of the orbitals or slight distortion can give a site a gradient or an asymmetry that the structure's symmetry forbids. Where it makes a site's atoms differ, the largest is given. An NQR line leaves out the hyperfine field of that order, which would split it.", "Our tests had no ²H. Where water or a CH₃, NH₃ or NH₄ group turns, a measured coupling is an average, and can be far smaller.", "The remaining notes are on the crystal's structure and ground state.", "Without a U, the gap in r²SCAN+rVV10 of a compound with moments on an open d shell can be several times too narrow.", "r²SCAN+rVV10 can choose the wrong magnetic order, or give one to a crystal that really has none."], "caution": "Some of these results are doubtful; see the notes after them.", "structure": {"cell": {"a": 5.008, "b": 11.23, "c": 11.917, "beta": 95.19}, "sites": [["Mn", "2a", 0.0706, 0.0018, 0.4079], ["H", "2a", 0.0543, 0.3087, 0.8605], ["H", "2a", 0.0779, 0.445, 0.3844], ["H", "2a", 0.1469, 0.5835, 0.404], ["H", "2a", 0.1424, 0.4371, 0.1106], ["H", "2a", 0.2447, 0.8568, 0.9982], ["H", "2a", 0.2518, 0.2152, 0.4132], ["H", "2a", 0.295, 0.8787, 0.8137], ["H", "2a", 0.3683, 0.0382, 0.2277], ["H", "2a", 0.3635, 0.8206, 0.4719], ["H", "2a", 0.4174, 0.2195, 0.7979], ["H", "2a", 0.4117, 0.1258, 0.6779], ["H", "2a", 0.4297, 0.4868, 0.959], ["H", "2a", 0.4833, 0.9243, 0.2897], ["H", "2a", 0.5154, 0.8411, 0.7134], ["H", "2a", 0.5134, 0.1389, 0.4193], ["H", "2a", 0.4583, 0.4296, 0.4783], ["C", "2a", 0.0212, 0.6183, 0.1344], ["C", "2a", 0.0493, 0.7366, 0.1018], ["C", "2a", 0.1067, 0.2588, 0.6648], ["C", "2a", 0.1561, 0.7406, 0.6985], ["C", "2a", 0.1624, 0.5288, 0.0838], ["C", "2a", 0.221, 0.7642, 0.0205], ["C", "2a", 0.2866, 0.1718, 0.7346], ["C", "2a", 0.326, 0.5571, 0.9999], ["C", "2a", 0.3583, 0.6755, 0.9677], ["C", "2a", 0.3776, 0.8039, 0.7702], ["O", "2a", 0.0545, 0.2986, 0.3274], ["O", "2a", 0.1185, 0.7244, 0.3762], ["O", "2a", 0.1373, 0.082, 0.7851], ["O", "2a", 0.1536, 0.5032, 0.44], ["O", "2a", 0.2003, 0.3627, 0.6528], ["O", "2a", 0.1968, 0.635, 0.6658], ["O", "2a", 0.3149, 0.9656, 0.2656], ["O", "2a", 0.3496, 0.1504, 0.4568], ["O", "2a", 0.3601, 0.8959, 0.5123], ["S", "2a", 0.4149, 0.2122, 0.1328]], "relaxed_in": "r²SCAN+rVV10", "starting_structure": "a measured one from the Crystallography Open Database"}, "values": {"sites": {"Mn": {"Vzz_1e21_V_per_m2": 1.49, "asymmetry": 0.59, "Vzz_axis": "at 87° to its shortest bond (to O)", "isotope": "55Mn", "quadrupole_coupling_size_MHz": 11.9, "highest_NQR_line_MHz": 3.36}, "H1": {"Vzz_1e21_V_per_m2": 2.89, "asymmetry": 0.1, "isotope": "2H", "quadrupole_coupling_size_MHz": 0.2, "highest_NQR_line_MHz": 0.155}, "H2": {"Vzz_1e21_V_per_m2": 3.4, "asymmetry": 0.09, "isotope": "2H", "quadrupole_coupling_size_MHz": 0.235, "highest_NQR_line_MHz": 0.182}, "H3": {"Vzz_1e21_V_per_m2": 2.7, "asymmetry": 0.11, "isotope": "2H", "quadrupole_coupling_size_MHz": 0.187, "highest_NQR_line_MHz": 0.145}, "H4": {"Vzz_1e21_V_per_m2": 2.82, "asymmetry": 0.06, "isotope": "2H", "quadrupole_coupling_size_MHz": 0.195, "highest_NQR_line_MHz": 0.149}, "H5": {"Vzz_1e21_V_per_m2": 2.89, "asymmetry": 0.06, "isotope": "2H", "quadrupole_coupling_size_MHz": 0.2, "highest_NQR_line_MHz": 0.153}, "H6": {"Vzz_1e21_V_per_m2": 2.78, "asymmetry": 0.13, "isotope": "2H", "quadrupole_coupling_size_MHz": 0.192, "highest_NQR_line_MHz": 0.15}, "H7": {"Vzz_1e21_V_per_m2": 2.75, "asymmetry": 0.05, "isotope": "2H", "quadrupole_coupling_size_MHz": 0.19, "highest_NQR_line_MHz": 0.145}, "H8": {"Vzz_1e21_V_per_m2": 3.57, "asymmetry": 0.11, "isotope": "2H", "quadrupole_coupling_size_MHz": 0.246, "highest_NQR_line_MHz": 0.192}, "H9": {"Vzz_1e21_V_per_m2": 3.77, "asymmetry": 0.07, "isotope": "2H", "quadrupole_coupling_size_MHz": 0.26, "highest_NQR_line_MHz": 0.2}, "H10": {"Vzz_1e21_V_per_m2": 2.63, "asymmetry": 0.08, "isotope": "2H", "quadrupole_coupling_size_MHz": 0.182, "highest_NQR_line_MHz": 0.14}, "H11": {"Vzz_1e21_V_per_m2": 2.68, "asymmetry": 0.08, "isotope": "2H", "quadrupole_coupling_size_MHz": 0.185, "highest_NQR_line_MHz": 0.143}, "H12": {"Vzz_1e21_V_per_m2": 2.88, "asymmetry": 0.06, "isotope": "2H", "quadrupole_coupling_size_MHz": 0.199, "highest_NQR_line_MHz": 0.152}, "H13": {"Vzz_1e21_V_per_m2": 3.35, "asymmetry": 0.12, "isotope": "2H", "quadrupole_coupling_size_MHz": 0.231, "highest_NQR_line_MHz": 0.18}, "H14": {"Vzz_1e21_V_per_m2": 2.7, "asymmetry": 0.02, "isotope": "2H", "quadrupole_coupling_size_MHz": 0.187, "highest_NQR_line_MHz": 0.141}, "H15": {"Vzz_1e21_V_per_m2": 3.59, "asymmetry": 0.1, "isotope": "2H", "quadrupole_coupling_size_MHz": 0.248, "highest_NQR_line_MHz": 0.193}, "H16": {"Vzz_1e21_V_per_m2": 3.33, "asymmetry": 0.1, "isotope": "2H", "quadrupole_coupling_size_MHz": 0.23, "highest_NQR_line_MHz": 0.178}, "C1": {"Vzz_1e21_V_per_m2": -3.56, "asymmetry": 0.17}, "C2": {"Vzz_1e21_V_per_m2": 2.05, "asymmetry": 0.2}, "C3": {"Vzz_1e21_V_per_m2": 3.99, "asymmetry": 0.39}, "C4": {"Vzz_1e21_V_per_m2": 4.07, "asymmetry": 0.39}, "C5": {"Vzz_1e21_V_per_m2": 2.23, "asymmetry": 0.19}, "C6": {"Vzz_1e21_V_per_m2": 2.69, "asymmetry": 0.07}, "C7": {"Vzz_1e21_V_per_m2": 4.23, "asymmetry": 0.3}, "C8": {"Vzz_1e21_V_per_m2": 2.74, "asymmetry": 0.14}, "C9": {"Vzz_1e21_V_per_m2": -2.24, "asymmetry": 0.24}, "C10": {"Vzz_1e21_V_per_m2": 2.51, "asymmetry": 0.42}, "O1": {"Vzz_1e21_V_per_m2": -12.1, "asymmetry": 0.57, "isotope": "17O", "quadrupole_coupling_size_MHz": 7.48, "highest_NQR_line_MHz": 2.13}, "O2": {"Vzz_1e21_V_per_m2": -12.2, "asymmetry": 0.54, "isotope": "17O", "quadrupole_coupling_size_MHz": 7.52, "highest_NQR_line_MHz": 2.15}, "O3": {"Vzz_1e21_V_per_m2": 17.4, "asymmetry": 0.72, "isotope": "17O", "quadrupole_coupling_size_MHz": 10.8, "highest_NQR_line_MHz": 2.98}, "O4": {"Vzz_1e21_V_per_m2": -11.1, "asymmetry": 0.89, "isotope": "17O", "quadrupole_coupling_size_MHz": 6.85, "highest_NQR_line_MHz": 1.84}, "O5": {"Vzz_1e21_V_per_m2": -10.5, "asymmetry": 0.94, "isotope": "17O", "quadrupole_coupling_size_MHz": 6.53, "highest_NQR_line_MHz": 1.74}, "O6": {"Vzz_1e21_V_per_m2": -12.4, "asymmetry": 0.72, "isotope": "17O", "quadrupole_coupling_size_MHz": 7.67, "highest_NQR_line_MHz": 2.13}, "O7": {"Vzz_1e21_V_per_m2": -13.2, "asymmetry": 0.77, "isotope": "17O", "quadrupole_coupling_size_MHz": 8.2, "highest_NQR_line_MHz": 2.25}, "O8": {"Vzz_1e21_V_per_m2": -11.6, "asymmetry": 0.92, "isotope": "17O", "quadrupole_coupling_size_MHz": 7.16, "highest_NQR_line_MHz": 1.92}, "O9": {"Vzz_1e21_V_per_m2": -12.5, "asymmetry": 0.89, "isotope": "17O", "quadrupole_coupling_size_MHz": 7.75, "highest_NQR_line_MHz": 2.09}, "S": {"Vzz_1e21_V_per_m2": -25.5, "asymmetry": 0.65, "isotope": "33S", "quadrupole_coupling_size_MHz": 42.7, "highest_NQR_line_MHz": 22.8}}}, "ground_state": {"method": "r²SCAN+rVV10", "program": "dft", "energy_above_hull_meV_per_atom": 142, "magnetic_order": "antiferromagnetic", "kind_of_order_is_decided_in_this_method": false}, "notes_on_the_results": {"notes": ["By Löwdin's projections, Mn's d orbitals hold 5.22 electrons, and dxy + dx²−y² − (dxz + dyz)/2 − dz² is +0.01, with z along the axis of Vzz. These counts move charge from anions to cations, so they compare only between sites with like neighbours, and to about 0.03 electron. A positive imbalance makes Vzz more positive, but uneven p orbitals, which aren't counted, often outweigh it.", "Where the asymmetry is near 1, Vzz's sign and axis say little.", "The remaining notes are on the crystal's structure and ground state.", "Its volume ends 6% smaller than in the measured structure from which it began. The calculation leaves out thermal and zero-point expansion.", "The magnetic order is undecided, since the lowest states are too close to rank with confidence.", "The gap depends on the order: in r²SCAN+rVV10 and on the same k-points, another state, with a net moment of 5.0 μB per formula unit, has a gap that is 0.06 eV narrower."]}, "run_times": {"this_property": ["r²SCAN+rVV10 single point with electric field gradients (74 atoms, 72 k-points, spin-polarised): 6.2 min on 16 vCPUs (AMD EPYC).", "r²SCAN+rVV10 single point (74 atoms, 72 k-points, spin-polarised): 5.5 min on 16 vCPUs (AMD EPYC).", "Together these used 3.1 vCPU-hours."]}}